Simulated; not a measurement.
{"series": "On bare anatase TiO₂(101), one Ti atom takes one OCH₃ after another", "what_changes": "their number", "about": "These values are gathered from the members' own records, and the series may have further members that aren't given here. A pair of members is compared in the methods that have both. The methods disagree on it if two put it in opposite orders, each by more than any stated margin, and it's otherwise too close to tell if one is within that margin. Signs are counted likewise. A percentage is null where the mean size is within the margin. Agreement between methods doesn't show that they're right.", "quantities": [{"quantity": "the energy to take up the last ligand from its acid, in eV", "methods_and_checks": ["A model of a step in thermal atomic layer etching. Materials and reagents are varied systematically, so this pair needn't be a known or workable etch. Each value is the energy of its equation's right side less the left, so a large positive one is a very unfavourable step. What isn't in square brackets is a gas. Each gas is the one written molecule, though some would condense or form dimers, as those of Al and Ga do strongly. Plane-wave PAW DFT, with no zero-point terms. Learned potentials proposed the structures, r²SCAN+rVV10 converged them, and any other method is a single point on those. RPBE has no dispersion term, so can put a state that dispersion binds, as it does a large adsorbed molecule, far too high. This sort missed our check against whether acetylacetone etches oxide powders continuously, a little or not at all, which tests only an order. Over 9 cases, the energy of an atom's whole removal from one flat face in r²SCAN+rVV10 put 7 of 20 like pairs (35%) in the measured order, where the mark was 75% and chance gives 50%. So these energies alone don't tell which oxides an acid etches. No other acid was tested. Split afterwards, 4 of 6 pairs of one valence were right, but only 3 of the other 14. The likely reason is that these energies lack the entropy of the gas that is used up, and so favour a metal that takes more ligands. With two or more ligands on the atom, one search alone can miss a far lower form. "], "members": [{"member": "1", "note": "[surface] + CH₃OH → [Ti with 1 OCH₃, 1 H].", "r²SCAN+rVV10": -0.97, "HSE06-D3(BJ)": -0.94, "rev-vdW-DF2": -0.83, "RPBE": -0.22, "ωB97M-V": -0.94}, {"member": "2", "note": "[Ti with 1 OCH₃, 1 H] + CH₃OH → [Ti with 2 OCH₃, 2 H]. With 2 OCH₃, 1 of the surface's own O has changed site. That state's energy includes this, on which the methods can differ much.", "r²SCAN+rVV10": -1.32, "HSE06-D3(BJ)": -1.21, "rev-vdW-DF2": -1.17, "RPBE": -0.43, "ωB97M-V": -1.27}, {"member": "3", "note": "[Ti with 2 OCH₃, 2 H] + CH₃OH → [Ti with 3 OCH₃, 3 H]. With 2 OCH₃, 1 of the surface's own O has changed site. That state's energy includes this, on which the methods can differ much. With 3 OCH₃, the Ti atom has moved 4.0 Å from its site, and is already partly removed. By a learned potential, the surface with 3 OCH₃ on its Ti atom and 3 H on its O atoms is metastable by about 0.6 eV. Its own record lists a doubt.", "r²SCAN+rVV10": -0.47, "HSE06-D3(BJ)": -0.34, "rev-vdW-DF2": -0.42, "RPBE": -0.19, "ωB97M-V": -0.53}, {"member": "4", "note": "[Ti with 3 OCH₃, 3 H] + CH₃OH → [Ti with 4 OCH₃, 4 H]. With 3 OCH₃, the Ti atom has moved 4.0 Å from its site, and is already partly removed. With 4 OCH₃, 1 proton lies under the surface, and no way there was calculated. So that state's energy isn't that of binding on top. With 4 OCH₃, the Ti atom has moved 4.7 Å from its site, and is already partly removed. By a learned potential, the surface with 3 OCH₃ on its Ti atom and 3 H on its O atoms is metastable by about 0.6 eV.", "r²SCAN+rVV10": -0.65, "HSE06-D3(BJ)": -0.53, "rev-vdW-DF2": -0.45, "RPBE": 0.44, "ωB97M-V": -0.59}], "agreement": {"margin": 0.03, "all methods but RPBE": {"on_each_member's_sign": {"agree": 4, "disagree": 0}, "on_each_pair's_order": {"agree": 5, "disagree": 0, "too_close_to_tell": 1}}, "all methods": {"on_each_member's_sign": {"agree": 3, "disagree": 1}, "on_each_pair's_order": {"agree": 4, "disagree": 1, "too_close_to_tell": 1}}, "HSE06-D3(BJ) against r²SCAN+rVV10": {"on_each_member's_sign": {"agree": 4, "disagree": 0}, "on_each_pair's_order": {"agree": 6, "disagree": 0}, "mean_difference": 0.0975, "mean_absolute_difference_as_percent_of_the_mean_size": 11.4, "mean_absolute_difference_in_changes_between_members_as_percent_of_their_mean_size": 10.8}, "rev-vdW-DF2 against r²SCAN+rVV10": {"on_each_member's_sign": {"agree": 4, "disagree": 0}, "on_each_pair's_order": {"agree": 5, "disagree": 0, "too_close_to_tell": 1}, "mean_difference": 0.135, "mean_absolute_difference_as_percent_of_the_mean_size": 15.8, "mean_absolute_difference_in_changes_between_members_as_percent_of_their_mean_size": 16.0}, "ωB97M-V against r²SCAN+rVV10": {"on_each_member's_sign": {"agree": 4, "disagree": 0}, "on_each_pair's_order": {"agree": 6, "disagree": 0}, "mean_difference": 0.02, "mean_absolute_difference_as_percent_of_the_mean_size": 5.9, "mean_absolute_difference_in_changes_between_members_as_percent_of_their_mean_size": 13.2}, "RPBE against r²SCAN+rVV10": {"on_each_member's_sign": {"agree": 3, "disagree": 1}, "on_each_pair's_order": {"agree": 4, "disagree": 1, "too_close_to_tell": 1}, "mean_difference": 0.753, "mean_absolute_difference_as_percent_of_the_mean_size": 88.3, "mean_absolute_difference_in_changes_between_members_as_percent_of_their_mean_size": 89.5}}}]}